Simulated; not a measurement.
{"formula": "MgCr2Ge4O12", "space_group": "C2", "property": "magnetic ground state among collinear orders", "method": {"name": "r²SCAN+U (U = 1 eV on Cr)", "program": "dft", "known_error": "On oxides and halides with a U in our tests, it told rightly whether a magnet has a net moment or is an antiferromagnet in 158 of 184, missed measured ordered moments by 0.3 μB on average, and gave an order to 10 of 11 that really have none. Its competing phases and elements may have used any of our builds. Put on one zero, their energies agreed within 0.13 meV per atom in nine of ten, but about one magnetic run in fifty ended in another state."}, "notes": ["The moments are spins alone, and a site's is that within a sphere whose radius is about 0.4 of its atom's shortest bond.", "A label such as Cr1 counts that element's sites, in the structure's order.", "In our tests on oxides, the gap in r²SCAN with a U missed measured ones by 0.5 eV on average, and was about as often too wide as too narrow."], "caution": "Some of these results are doubtful; see the notes after them.", "values": {"magnetic_order": "ferromagnetic", "kind_of_order_is_decided_in_this_method": false, "net_moment_μB_per_formula_unit": 6.0, "magnetisation_T": 0.31, "site_moments_μB": {"Cr1": 2.4, "Cr2": 2.42}, "list_of_orders": [{"order": "parallel spins", "energy_meV_per_magnetic_atom": 0}, {"order": "spins opposed in none of the Cr1–Cr2 pairs at 3.12 Å and half at 5.57 Å", "energy_meV_per_magnetic_atom": 0.5}, {"order": "spins opposed in 1/4 of the Cr1–Cr2 pairs at 3.12 Å and 1/4 at 5.57 Å", "energy_meV_per_magnetic_atom": 1.0}, {"order": "spins opposed in none of the Cr1–Cr2 pairs at 3.12 Å and all at 5.57 Å", "energy_meV_per_magnetic_atom": 1.1}, {"order": "spins opposed in all of the Cr1–Cr2 pairs at 3.12 Å and none at 5.57 Å", "energy_meV_per_magnetic_atom": 3.2}]}, "structure": {"cell": {"a": 10.26, "b": 8.688, "c": 5.431, "beta": 112.46}, "sites": [["Mg", "2a", 0, -0.0005, 0], ["Cr", "2a", 0, 0.6341, 0], ["Cr", "2b", 0, 0.8098, 0.5], ["Ge", "4c", 0.2046, 0.3208, 0.985], ["Ge", "4c", 0.2143, 0.1266, 0.5056], ["O", "4c", 0.1028, 0.6445, 0.3939], ["O", "4c", 0.1076, 0.8158, 0.8995], ["O", "4c", 0.1187, 0.9572, 0.4131], ["O", "4c", 0.139, 0.2563, 0.6584], ["O", "4c", 0.1444, 0.1851, 0.1588], ["O", "4c", 0.1578, 0.5057, 0.0254]], "relaxed_in": "r²SCAN+U (U = 1 eV on Cr)", "starting_structure": "a calculated one from the Materials Project"}, "ground_state": {"method": "r²SCAN+U", "program": "dft", "energy_above_hull_meV_per_atom": 59}, "notes_on_the_results": {"notes": ["By their coarse meshes of k-points, the list's energies can be several meV off.", "The magnetic order is undecided, since the lowest states are too close to rank with confidence. One of them has opposed spins and no net moment, and the values are for another.", "This is the lowest state found from 12 collinear starts. The list's distances and energies, per Cr, are from rougher runs with fewer k-points, on the structure relaxed from parallel spins. With the full k-points, and relaxed only where that promised a gain, the best other state lies 0.5 meV per Cr higher. The gap depends on the order: in r²SCAN+U and on the same k-points, another state, with opposed spins and no net moment, has a gap that is 0.12 eV wider. In the rougher runs, an opposed order at +2.2 meV per Cr has a gap in r²SCAN+U that is 0.37 eV wider than parallel spins'. The list leaves out further states, from +1.6 up."]}}